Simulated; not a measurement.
{"property": "core-level binding energies and their shifts (XPS)", "surface": "amorphous SiO₂ with 4.1 OH per nm²", "species": "Hf(NEt2)4 (tetrakis(diethylamido)hafnium), after a reaction on the surface. It has become C16H41HfN4 (with H from the slab, bonded to the surface's O). Within the slab 2 O–H bonds opened and 1 O–H bond formed.", "structure_from": "r²SCAN+rVV10 in our DFT code relaxed it, after a search with a learned potential. That search was for the whole adsorbate and met this product on the way, so other products may lie lower, and the barrier to it wasn't calculated. In that functional it lies at -2.39 eV from the clean slab and the free adsorbate.", "series": ["Core levels of the products of the adsorption of compounds of Hf on amorphous SiO₂ with 4.1 OH per nm², changing the ligands", "Core levels of the products of the adsorption of Hf(NEt2)4 on hydroxylated amorphous oxides, changing the oxide", "Core levels of the products of the adsorption of Hf(NEt2)4 on the metals, nitrides and oxides that meet in selective deposition, changing the surface", "Core levels of the products of the adsorption of Hf(NEt2)4 on amorphous SiO₂, changing how the surface is ended"], "slab": "The slab was cut from a glass that the learned potential PET-MAD-S 1.6 quenched from the melt, and that r²SCAN+rVV10 relaxed to zero stress. Its lower part is held, and the cut bonds there are capped with H or OH. That potential chose which silanols to condense, and annealed the top, and r²SCAN+rVV10 then chose among several forms. The cell holds 2 copies of that patch, and the counts and areas in its description are for one. Here its cell has 120 O, 58 Si, 64 H, Hf, 16 C and 4 N in all, on 2.90 nm², which makes 0.34 of the added species per nm². This is one patch of 1.5 nm² of one glass, whose sites differ from each other and from other patches'. It has strained small rings, and hollows about 5 Å deep. The clean face is metastable, as a rearranged form of a slab of 101 atoms lies about 1.6 eV lower in r²SCAN+rVV10.", "definition": "A binding energy is the energy that takes one electron out of that atom's core shell, with the other electrons relaxed and the nuclei held, as in the main line of an X-ray photoelectron spectrum (XPS). It counts from the clean face's vacuum level, with the substrate's own lines held where they are on the clean face, as spectra are aligned in practice. A measured spectrum counts from the sample's Fermi level, and so lies several eV lower, so it's the distances between the lines here, the substrate's included, that compare with one. A shift is this line less the other, so that a positive one is a higher binding energy. Its initial-state part is the change in the depth of the shell's Kohn–Sham level without a hole, and its final-state part is the rest, which is negative where the hole is better screened. Satellites, multiplets and vibrations are left out.", "method": "Plane-wave PAW DFT in VASP 6.6.1, in r²SCAN, HSE06 and PBEsol, all on that one structure, with a cutoff of 450 eV, real-space projectors, Gaussian smearing of 0.05 eV, the Γ point, and the Coulomb kernel cut off across the vacuum. The PAW files are O, Si_GW, H, Hf_sv_GW, C and N_GW. Each energy is the difference of two self-consistent total energies, with and without the hole (ΔSCF). The hole is spherical and has no spin, and the rest of the core is frozen. The runs have no spin. The electron leaves the slab. Our own classical correction turns the thin slab, with a hole in every cell, into a thick solid with one hole. It treats the hole as a charge in a layered dielectric (after Komsa and Pasquarello, Phys. Rev. Lett. 110, 095505, 2013), whose permittivity is the slab's own answer to a field in r²SCAN. With a hole the bands' fillings are held, with few or no empty bands, so VASP's warnings of too few bands and of their order are expected. The energy is minimised until a step gains under 3 meV, or for at most 16 steps (twice, if those still gain over 30), in PBEsol from the ground state's orbitals, and then in each other functional from the last one's. That aims at the state which grows out of the ground state, though where the hole pulls an empty level down, electrons can drift into it. Charges are Bader's, from critic2, and count the hole's own. They're only a rough guide to a shift, since a hole makes its atom's basin swell, and the border between two atoms of one element moves easily. So a species' gain of Bader electrons overstates what the hole draws from the slab, most of all where its atom is bonded to the surface. A bond here is a distance within about 0.4 Å of the sum of two covalent radii.", "scale": "The calculation gives only differences, so each functional is made to match one measured line of each element, which no shift depends on: Hf 4f7/2 at 14.2 eV from the Fermi level in hafnium (as given by the X-Ray Data Booklet), with HSE06 made to match r²SCAN on HfCl4 gas instead; N 1s at 405.52 eV in NH3 gas (as given by Jana and Herbert, 2023); C 1s at 290.84 eV in CH4 gas (as given by Wang and Chong, 2025); O 1s at 539.9 eV in H2O gas (as given by Ozaki et al., 2016); Si 2p3/2 at 107.1 eV in SiH4 gas (our estimate from the 107.3 eV that Ozaki et al., 2016 give for Si 2p, which we take for the doublet's centre). ", "known_errors": "Our lab check was on OH, water and small molecules on oxides, half of them on TiO₂. r²SCAN missed 14 measured shifts between two lines of one element in one sample by 0.30 eV on average, or 11% of their mean size (HSE06 by 0.31 eV and PBEsol by 0.29 eV), and by 1.1 at most, and had the right sign in 14 of the 14 of 0.2 eV or more. It missed 4 distances between lines of unlike elements by 0.34 eV on average, or 0.16% (HSE06 by 0.26 eV and PBEsol by 0.53 eV), and by 0.5 at most. That met our own marks. It had no case like this one, with such a species on this sort of substrate, so these values' errors may be larger. A transition metal's own line in a compound is less sure: r²SCAN missed 6 measured shifts of Ti, Cr, Fe and Co between gases by 0.45 eV on average, or 18% (HSE06 by 0.30 eV). The scale of Hf is set in a metallic crystal, and carries over to other materials less well. On such scales r²SCAN's binding energies of gases were off from measurements by -0.1 to +0.1 eV for Sn, -1.2 to -0.3 eV for Ti, -1.1 to -0.3 eV for Cr, +0.3 to +0.4 eV for Fe and +0.2 to +0.9 eV for Co (at most 0.3%), and no other element was tested. A distance between such a line and another element's has that error too, and shifts between like compounds should be surer. On the molecules by which we chose the PAW files, r²SCAN's shifts differed on average from those of all-electron PySCF, whose whole core relaxes, by 0.04 eV for Hf (2%; 3 molecules; 0.25 eV in the final-state part alone), 0.04 eV for N (1%; 8 molecules; 0.02 eV in the final-state part alone), 0.05 eV for C (1%; 10 molecules; 0.03 eV in the final-state part alone), 0.03 eV for O (2%; 8 molecules; 0.05 eV in the final-state part alone) and 0.18 eV for Si (7%; 6 molecules; 0.11 eV in the final-state part alone). In tests on a few insulators and semiconductors, a line moved by 0.03 eV on average and 0.16 at most with the holes twice as far apart, at the same coverage (21 holes, in PBEsol); by 0.03 eV on average and 0.10 at most with a thicker slab (9 holes, in PBEsol); by 0.01 eV on average and 0.08 at most with a finer k-mesh (15 holes, in PBEsol); by 0.03 eV on average and 0.13 at most with a cutoff of 600 eV and exact projectors (9 holes, in r²SCAN). Between our thin slabs of one compound, the distance of the substrate's own lines from each other varies by up to about 0.4 eV (0.7 in SrTiO₃). No shift of a surface species from a free molecule was checked against measurements, and such a one also has the error of the face's vacuum level. The lines are for this coverage, and include the field of the species in the other cells. In three PBEsol tests outside metals, a quarter of the coverage moved a line by 0.14 to 0.37 eV, or 14 to 27% of the species' change to the vacuum level. A line also depends on its structure: bonds 0.02 Å shorter moved one molecule's Hf 4f by 0.22 eV.", "substrate": {"about": "Its own lines are of a hole on one atom near the clean slab's middle, which is only 5 Å under its outermost atoms, moved by their initial-state shifts to the mean of that element's atoms there.", "binding_energy_eV": {"Si 2p3/2": {"r²SCAN": 108.86, "HSE06": 108.91, "PBEsol": 108.59}, "O 1s": {"r²SCAN": 538.2, "HSE06": 538.17, "PBEsol": 538.16}}, "standard_deviation_of_those_atoms'_levels_in_r²SCAN_eV": {"Si": 0.18, "O": 0.16}, "electronic_permittivity_in_the_slab's_middle_in_r²SCAN": 2.3, "change_of_the_vacuum_level_from_the_clean_face's_in_r²SCAN_eV": -0.52}, "lines": [{"line": "Hf 4f7/2", "atom": "Hf1", "which_is": "Hf in C16H41HfN4, bonded to 4 N, and to O of the surface", "atoms_like_it_with_itself": 1, "bond_lengths_ang": {"N": [2.01, 2.04, 2.08, 2.45], "surface O": [2.14]}, "height_over_the_clean_face's_outermost_heavy_atom_ang": 1.6, "binding_energy_eV": {"r²SCAN": 20.63, "HSE06": 20.63, "PBEsol": 20.3}, "shifts": [{"from": "free Hf(NEt2)4's Hf bonded to 4 N", "eV": {"r²SCAN": 0.58, "HSE06": 0.58, "PBEsol": 0.52}, "initial-state_part_in_r²SCAN_eV": 1.03, "final-state_part_in_r²SCAN_eV": -0.45}], "in_r²SCAN": {"bader_charge_without_and_with_the_hole_e": [2.4, 2.4], "species'_gain_of_bader_electrons_with_the_hole": 0.11, "correction_for_the_hole's_images_already_included_eV": 1.59}}, {"line": "N 1s", "atom": "N2", "which_is": "N in C16H41HfN4, bonded to 2 C and Hf", "atoms_like_it_with_itself": 2, "bond_lengths_ang": {"C": [1.45, 1.46], "Hf": [2.08]}, "height_over_the_clean_face's_outermost_heavy_atom_ang": 3.1, "binding_energy_eV": {"r²SCAN": 402.39, "HSE06": 402.44, "PBEsol": 402.57}, "shifts": [{"from": "free Hf(NEt2)4's N bonded to 2 C and Hf", "eV": {"r²SCAN": -0.15, "HSE06": -0.18, "PBEsol": -0.17}, "initial-state_part_in_r²SCAN_eV": 0.26, "final-state_part_in_r²SCAN_eV": -0.41}], "in_r²SCAN": {"bader_charge_without_and_with_the_hole_e": [-1.29, -1.21], "species'_gain_of_bader_electrons_with_the_hole": 0.07, "correction_for_the_hole's_images_already_included_eV": 1.64}}, {"line": "N 1s", "atom": "N3", "which_is": "N in C16H41HfN4, bonded to 2 C and Hf", "atoms_like_it_with_itself": 1, "bond_lengths_ang": {"C": [1.46, 1.46], "Hf": [2.01]}, "height_over_the_clean_face's_outermost_heavy_atom_ang": 2.2, "binding_energy_eV": {"r²SCAN": 402.86, "HSE06": 402.88, "PBEsol": 403.02}, "shifts": [{"from": "free Hf(NEt2)4's N bonded to 2 C and Hf", "eV": {"r²SCAN": 0.31, "HSE06": 0.27, "PBEsol": 0.28}, "initial-state_part_in_r²SCAN_eV": 0.76, "final-state_part_in_r²SCAN_eV": -0.45}], "in_r²SCAN": {"bader_charge_without_and_with_the_hole_e": [-1.3, -1.2], "species'_gain_of_bader_electrons_with_the_hole": 0.07, "correction_for_the_hole's_images_already_included_eV": 1.61}}, {"line": "C 1s", "atom": "C4", "which_is": "C in C16H41HfN4, bonded to 2 H, N and C", "atoms_like_it_with_itself": 5, "bond_lengths_ang": {"H": [1.1, 1.11], "N": [1.45], "C": [1.52]}, "height_over_the_clean_face's_outermost_heavy_atom_ang": 3.1, "binding_energy_eV": {"r²SCAN": 290.61, "HSE06": 290.65, "PBEsol": 290.62}, "shifts": [{"from": "free Hf(NEt2)4's C bonded to 2 H, N and C (the mean of 8 such atoms, at 290.67 eV in r²SCAN, which lie from 290.57 to 290.90)", "eV": {"r²SCAN": -0.05, "HSE06": -0.06, "PBEsol": -0.06}, "initial-state_part_in_r²SCAN_eV": 0.35, "final-state_part_in_r²SCAN_eV": -0.4}], "in_r²SCAN": {"bader_charge_without_and_with_the_hole_e": [0.39, -0.71], "species'_gain_of_bader_electrons_with_the_hole": 0.06, "range_of_the_like_atoms'_initial-state_shifts_from_this_one_eV": [-0.24, 0.1], "correction_for_the_hole's_images_already_included_eV": 1.64}}, {"line": "C 1s", "atom": "C5", "which_is": "C in C16H41HfN4, bonded to 2 H, N and C", "atoms_like_it_with_itself": 3, "bond_lengths_ang": {"H": [1.09, 1.1], "N": [1.49], "C": [1.51]}, "height_over_the_clean_face's_outermost_heavy_atom_ang": 3.4, "binding_energy_eV": {"r²SCAN": 291.5, "HSE06": 291.56, "PBEsol": 291.48}, "shifts": [{"from": "free Hf(NEt2)4's C bonded to 2 H, N and C (the mean of 8 such atoms, at 290.67 eV in r²SCAN, which lie from 290.57 to 290.90)", "eV": {"r²SCAN": 0.83, "HSE06": 0.84, "PBEsol": 0.79}, "initial-state_part_in_r²SCAN_eV": 1.08, "final-state_part_in_r²SCAN_eV": -0.25}], "in_r²SCAN": {"bader_charge_without_and_with_the_hole_e": [0.32, -0.78], "species'_gain_of_bader_electrons_with_the_hole": 0.05, "range_of_the_like_atoms'_initial-state_shifts_from_this_one_eV": [-0.27, 0.08], "correction_for_the_hole's_images_already_included_eV": 1.66}}, {"line": "N 1s", "atom": "N6", "which_is": "N in C16H41HfN4, bonded to H, 2 C and Hf", "atoms_like_it_with_itself": 1, "bond_lengths_ang": {"H": [1.02], "C": [1.49, 1.49], "Hf": [2.45]}, "hydrogen_bonds": ["donated to O, 2.12 Å from the H"], "height_over_the_clean_face's_outermost_heavy_atom_ang": 2.3, "binding_energy_eV": {"r²SCAN": 405.17, "HSE06": 405.26, "PBEsol": 405.22}, "shifts": [{"from": "free Hf(NEt2)4's N bonded to 2 C and Hf", "eV": {"r²SCAN": 2.63, "HSE06": 2.64, "PBEsol": 2.49}, "initial-state_part_in_r²SCAN_eV": 2.53, "final-state_part_in_r²SCAN_eV": 0.1}], "in_r²SCAN": {"bader_charge_without_and_with_the_hole_e": [-1.18, -1.2], "species'_gain_of_bader_electrons_with_the_hole": 0.06, "correction_for_the_hole's_images_already_included_eV": 1.62}}, {"line": "C 1s", "atom": "C7", "which_is": "C in C16H41HfN4, bonded to 3 H and C", "atoms_like_it_with_itself": 1, "bond_lengths_ang": {"H": [1.09, 1.09, 1.09], "C": [1.52]}, "height_over_the_clean_face's_outermost_heavy_atom_ang": -2.2, "binding_energy_eV": {"r²SCAN": 289.19, "HSE06": 289.19, "PBEsol": 289.16}, "shifts": [{"from": "free Hf(NEt2)4's C bonded to 3 H and C", "eV": {"r²SCAN": -0.8, "HSE06": -0.81, "PBEsol": -0.82}, "initial-state_part_in_r²SCAN_eV": 0.04, "final-state_part_in_r²SCAN_eV": -0.84}], "in_r²SCAN": {"bader_charge_without_and_with_the_hole_e": [-0.03, -1.11], "species'_gain_of_bader_electrons_with_the_hole": 0.05, "correction_for_the_hole's_images_already_included_eV": 1.44}}, {"line": "C 1s", "atom": "C8", "which_is": "C in C16H41HfN4, bonded to 3 H and C", "atoms_like_it_with_itself": 7, "bond_lengths_ang": {"H": [1.09, 1.09, 1.09], "C": [1.53]}, "height_over_the_clean_face's_outermost_heavy_atom_ang": 3.2, "binding_energy_eV": {"r²SCAN": 290.24, "HSE06": 290.25, "PBEsol": 290.23}, "shifts": [{"from": "free Hf(NEt2)4's C bonded to 3 H and C", "eV": {"r²SCAN": 0.25, "HSE06": 0.25, "PBEsol": 0.25}, "initial-state_part_in_r²SCAN_eV": 0.65, "final-state_part_in_r²SCAN_eV": -0.4}], "in_r²SCAN": {"bader_charge_without_and_with_the_hole_e": [0.09, -1.08], "species'_gain_of_bader_electrons_with_the_hole": 0.03, "range_of_the_like_atoms'_initial-state_shifts_from_this_one_eV": [-0.23, 0.55], "correction_for_the_hole's_images_already_included_eV": 1.65}}, {"line": "O 1s", "atom": "O9", "which_is": "surface O bonded to Si, and to Hf of the species", "atoms_like_it_with_itself": 1, "bond_lengths_ang": {"Si": [1.58], "species Hf": [2.14]}, "hydrogen_bonds": ["accepted from O, 1.59 Å from the H"], "height_over_the_clean_face's_outermost_heavy_atom_ang": -0.1, "binding_energy_eV": {"r²SCAN": 536.29, "HSE06": 536.28, "PBEsol": 536.38}, "shifts": [{"from": "the substrate's own line", "eV": {"r²SCAN": -1.92, "HSE06": -1.89, "PBEsol": -1.78}, "initial-state_part_in_r²SCAN_eV": -1.33, "final-state_part_in_r²SCAN_eV": -0.59}], "in_r²SCAN": {"bader_charge_without_and_with_the_hole_e": [-1.51, -0.86], "correction_for_the_hole's_images_already_included_eV": 1.51}}], "agreement_of_the_functionals": {"shifts_whose_sign_they_agree_on": 8, "shifts_whose_sign_they_disagree_on": 0, "other_shifts_within_0.1_eV_of_zero_in_one_or_more": 1, "their_mean_span": "0.06 eV, or 7% of the shifts' mean size"}, "clean_face's_top_atoms'_binding_energies_in_r²SCAN_eV": ["O bonded to H and Si, 0.0 Å deep: 537.80", "O bonded to H and Si, 0.4 Å deep: 538.92", "O bonded to 2 Si, 2.8 Å deep: 538.15"], "structure": {"about": "In Å, with z along the outward normal. The atoms with lines are numbered, and the rest of the species and the slab's nearest atoms follow.", "cell_ang": [[16.904, 0.0, 0.0], [-0.008, 17.164, 0.0], [0.0, 0.0, 26.0]], "atoms": ["Hf1 0.00 0.00 0.00", "N2 0.29 1.39 1.51", "N3 -1.61 -1.04 0.62", "C4 1.30 2.43 1.45", "C5 2.87 -0.65 1.82", "N6 2.04 -1.16 0.69", "C7 -1.20 1.40 -3.85", "C8 -1.66 -3.37 1.56", "O9 0.76 -1.12 -1.66", "H 2.59 -0.98 -0.16", "C -0.21 1.64 -2.72", "N -0.74 1.28 -1.41", "C -1.89 2.06 -0.99", "C -1.66 3.57 -0.90", "H -1.55 0.37 -3.86", "H -2.07 2.04 -3.74", "H -0.74 1.62 -4.82", "H 0.70 1.06 -2.90", "H 0.11 2.69 -2.74", "H -2.75 1.87 -1.65", "H -2.20 1.70 0.00", "H -0.81 3.80 -0.26", "H -1.47 4.00 -1.89", "H -2.55 4.04 -0.46", "C -4.06 -0.60 0.86", "C -2.92 -1.10 -0.01", "C -1.45 -1.87 1.80", "H -4.99 -0.61 0.30", "H -3.86 0.42 1.20", "H -4.20 -1.22 1.75", "H -3.14 -2.13 -0.33", "H -2.87 -0.51 -0.93", "H -2.12 -1.54 2.61", "H -0.44 -1.71 2.20", "H -1.04 -3.71 0.73", "H -2.70 -3.59 1.32", "H -1.40 -3.94 2.45", "C 3.12 -3.44 0.62", "C 1.84 -2.63 0.73", "C 2.26 -0.91 3.18", "H 3.79 -3.28 1.47", "H 2.88 -4.51 0.60", "H 3.67 -3.17 -0.29", "H 1.31 -2.88 1.65", "H 1.18 -2.88 -0.10", "H 2.98 0.42 1.66", "H 3.87 -1.09 1.76", "H 2.24 -1.97 3.43", "H 2.86 -0.41 3.94", "H 1.25 -0.51 3.23", "C 2.04 2.46 0.12", "C -0.46 1.46 2.76", "C -1.48 2.60 2.83", "H 2.47 1.48 -0.14", "H 2.89 3.15 0.15", "H 1.39 2.76 -0.70", "H 2.03 2.31 2.28", "H 0.86 3.43 1.61", "H 0.23 1.56 3.61", "H -1.00 0.52 2.91", "H -1.98 2.61 3.80", "H -2.24 2.48 2.05", "H -1.01 3.58 2.69", "Si 0.16 -1.90 -2.90", "H 2.16 -0.53 -2.13", "H -2.98 5.57 -1.70", "O 3.13 -0.30 -2.10", "H 2.76 -4.89 -1.56", "O -3.67 2.05 -5.61", "O -1.46 -1.90 -2.87", "O 5.43 -2.35 -1.88", "O -1.97 4.12 -5.16", "O 0.64 -1.12 -4.27", "H 6.00 -2.97 -1.41", "O -3.99 -2.29 -2.87", "O 0.51 -3.50 -2.89", "O 3.95 2.17 -2.44", "O 2.13 -5.44 -2.02", "O -3.23 6.47 -1.96", "O -0.63 1.56 -7.80", "Si -3.12 3.49 -6.15", "O -4.58 -0.32 -4.52", "O 0.10 5.70 -4.07", "Si -2.60 -2.87 -3.43", "Si 3.98 0.67 -3.03", "O 0.07 -0.76 -6.98", "O 3.51 0.62 -4.61"]}, "run_times": ["the ground state of a slab in VASP, in PBEsol and then r²SCAN and then HSE06, with its answer to a field (263 atoms): 8,823 s on 16 vCPUs (AMD EPYC).", "a core hole of a slab in VASP, in PBEsol and then r²SCAN and then HSE06, 9 runs (263 atoms): 5,785 to 8,710 s each on 16 vCPUs (AMD EPYC)."]}